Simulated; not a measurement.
{"formula": "Na2InGa3I6", "space_group": "C2/m", "property": "orbital make-up of the electronic states", "method": {"name": "r²SCAN+rVV10, with Löwdin's projections of the states", "program": "our DFT code", "known_error": "In our tests on 61 crystals, our DFT code and VASP agreed within 0.05 eV on a centre and 1 point on a share nine times in ten, but another choice of orbitals often changes a share by 10 to 60% of itself, and typically moves a centre by 0.1 eV, or by 0.3 for an early metal's d and 0.7 for a metal's p."}, "notes": ["Our DFT code projects the states on free atoms' orbitals, made orthogonal by Löwdin's method, and our own script averages over energy, so counts and shares are approximate.", "A shell's centre is the mean energy of the middle 80% of its filled states, over all its element's atoms, and its marks are the means around their 10% and 90% points. Its count includes its share of the bonds, so a formally empty shell has one too.", "Energies are from the valence-band top, and states are counted down to −17 eV. A shell may have gaps between its marks, so its centre is a mean and needn't be a level. Weight in a distant band can pull a mark far out, and the centre too.", "The shares of the highest filled and the lowest empty state are means over any states that are degenerate with them. Those within 0.3 eV can differ, since a flatter band nearby can outweigh that state.", "The rest of the states lies in shells that aren't named, such as most elements' outer s, or in no orbital, as between the atoms. Most metals' empty p shells aren't projected on, so their neighbours' counts and shares take in part of that weight.", "These states are calculated without spin–orbit coupling, which would split I 5p and In 5p.", "The remaining notes are on the crystal's structure and ground state.", "The gap of a halide in r²SCAN+rVV10 is typically 25 to 35% too narrow, by our tests."], "values": {"filled_shells": {"In 5s": {"electrons_per_atom": 1.9, "centre_eV": -3.22, "lower_mark_eV": -5.4, "upper_mark_eV": -0.4}, "In 5p": {"electrons_per_atom": 1.1, "centre_eV": null, "lower_mark_eV": null, "upper_mark_eV": -1.4}, "Ga 4s": {"electrons_per_atom": 2.0, "centre_eV": -4.15, "lower_mark_eV": -5.8, "upper_mark_eV": -1.0}, "Ga 4p": {"electrons_per_atom": 1.1, "centre_eV": null, "lower_mark_eV": null, "upper_mark_eV": -2.1}, "I 5p": {"electrons_per_atom": 5.3, "centre_eV": -2.76, "lower_mark_eV": -4.6, "upper_mark_eV": -1.5}}, "shares_within_0.3_eV_of_the_valence_band_top_percent": {"I 5p": 48, "In 5s": 26, "Ga 4s": 18, "Ga 4p": 4, "In 5p": 2, "the rest": 2}, "shares_within_0.3_eV_of_the_conduction_band_bottom_percent": {"Ga 4p": 47, "In 5p": 31, "I 5p": 5, "the rest": 16}, "shares_of_the_highest_filled_state_percent": {"I 5p": 51, "In 5s": 27, "Ga 4s": 18, "Ga 4p": 3, "the rest": 3}, "shares_of_the_lowest_empty_state_percent": {"Ga 4p": 53, "In 5p": 27, "I 5p": 4, "the rest": 16}}, "structure": {"cell": {"a": 20.105, "b": 4.621, "c": 9.326, "beta": 102.27}, "sites": [["Na", "4i", 0.3309, 0, 0.66], ["In", "2a", 0, 0, 0], ["Ga", "2c", 0, 0, 0.5], ["Ga", "4i", 0.3332, 0, 0.1667], ["I", "4i", 0.1686, 0, 0.5843], ["I", "4i", 0.1739, 0, 0.0984], ["I", "4i", 0.4926, 0, 0.7345]], "relaxed_in": "r²SCAN+rVV10", "starting_structure": "a calculated one from the Alexandria database"}, "ground_state": {"method": "r²SCAN+rVV10", "program": "our DFT code", "energy_above_hull_meV_per_atom": 95, "magnetic_order": "none"}, "notes_on_the_results": {"notes": ["Part of In 5p lies far down, among the s bands, which pull its lower mark down to −12.9 eV, and can pull its centre too, which comes out at −4.38 eV, so neither is given as a value.", "Part of Ga 4p lies far down, among the s bands, which pull its lower mark down to −12.9 eV, and can pull its centre too, which comes out at −4.41 eV, so neither is given as a value."]}, "run_times": {"this_property": ["Our DFT code, r²SCAN+rVV10 single point with density of states (12 atoms, 108 k-points, 1,014-point k-mesh for the density of states): 2.8 min on 16 vCPUs (Intel Xeon)."]}}